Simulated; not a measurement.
{"formula": "La4RhBr5", "space_group": "C2/m", "property": "magnetic ground state among collinear orders", "method": {"name": "r²SCAN+rVV10", "program": "dft", "known_error": "On oxides and halides that come out as metals without a U in our tests, it told rightly whether a magnet has a net moment or is an antiferromagnet in 25 of 44, and gave moments to 32 of 38 that have no magnetic order. Its competing phases and elements may have used any of our builds. Put on one zero, their energies agreed within 0.13 meV per atom in nine of ten, but about one magnetic run in fifty ended in another state."}, "notes": ["The moments are spins alone, and a site's is that within a sphere whose radius is about 0.4 of its atom's shortest bond.", "A label such as La3 counts that element's sites, in the structure's order.", "Without a U, r²SCAN+rVV10 can turn an insulating oxide or halide with moments into a metal.", "r²SCAN+rVV10 can give a metal moments that are too large, or that the real one lacks, and can choose the wrong order."], "caution": "Some of these results are doubtful; see the notes after them.", "structure": {"cell": {"a": 9.452, "b": 17.98, "c": 8.057, "beta": 115.27}, "sites": [["La", "4i", 0.2827, 0, 0.392], ["La", "4i", 0.2864, 0, 0.8928], ["La", "8j", 0.002, 0.3197, 0.7346], ["Rh", "4i", 0.4992, 0, 0.2509], ["Br", "2a", 0, 0, 0], ["Br", "2c", 0, 0, 0.5], ["Br", "8j", 0.2089, 0.1672, 0.357], ["Br", "8j", 0.2305, 0.1693, 0.8628]], "relaxed_in": "r²SCAN+rVV10", "starting_structure": "a calculated one from the Alexandria database"}, "values": {"magnetic_order": "antiferromagnetic", "kind_of_order_is_decided_in_this_method": true, "net_moment_μB_per_formula_unit": 0.0, "site_moments_μB": {"La3": [0.25, -0.25]}, "list_of_orders_from_another_structure_or_filling": [{"order": "the ground state's order (spins opposed in half of the La–La pairs at 3.99 Å, 1/4 at 5.36 Å and none at 6.49 Å)", "energy_meV_per_magnetic_atom": -5.9}, {"order": "parallel spins", "energy_meV_per_magnetic_atom": 0}, {"order": "spins opposed in none of the La–La pairs at 3.99 Å, all at 5.36 Å and none at 6.49 Å", "energy_meV_per_magnetic_atom": 2.7}, {"order": "spins opposed in none of the La–La pairs at 3.99 Å, none at 5.36 Å and all at 6.49 Å", "energy_meV_per_magnetic_atom": 3.5}]}, "ground_state": {"method": "r²SCAN+rVV10", "program": "dft", "energy_above_hull_meV_per_atom": 9}, "notes_on_the_results": {"notes": ["By their coarse meshes of k-points, the list's energies can be several meV off.", "The runs in the list of orders had another structure, spin state or filling of the orbitals than the ground state, so their energies don't measure the coupling of its spins.", "The crystal's relaxation began in space group C2/m with 10 atoms in the primitive cell, and didn't keep that symmetry.", "Spins are parallel out to 3.77 Å, and opposed in all of the La3–La3 pairs at 4.29 Å and in none at 5.28 Å. The spins form (001) layers 3.4 to 3.9 Å apart, two up and two down.", "This is the lowest state found from 15 collinear starts. The list's distances and energies, per magnetic atom, are from rougher runs with fewer k-points, on the structure to which parallel spins first relaxed. With the two compared states relaxed and with the full k-points, this state lies 9.9 meV per magnetic atom below parallel spins. The list leaves out further states, from +6.7 up. The atoms that count as magnetic here are half of the La.", "Parallel spins gain 25 meV per magnetic atom by a distortion that changes the crystal's symmetry, to which an opposed order led, and the comparison allows for that."]}}